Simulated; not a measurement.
{"series": "A molecule breaks one of a surface atom's bonds (the etchant: H₂S; the proton's relay: none; the atom's end groups: F₃; the atom's bonds to the solid: 1; the earlier steps: 2 × HF; the kind of bond: one to the solid)", "what_changes": "the surface and its site", "about": "These values are gathered from the members' own records, and the series may have further members that aren't given here. A pair of members is compared in the methods that have both. The methods disagree on it if two put it in opposite orders, each by more than any stated margin, and it's otherwise too close to tell if one is within that margin. Signs are counted likewise. A percentage is null where the mean size is within the margin. Agreement between methods doesn't show that they're right.", "quantities": [{"quantity": "the barrier from the lowest earlier minimum on the surface to the saddle, in eV", "methods_and_checks": ["Plane-wave PAW DFT on slabs in VASP 6.6.1, with no zero-point terms. A learned potential proposed the structures, r²SCAN+rVV10 converged them, and any other method is a single point on those. Where 17 saddles from the same search were set against experiments, mostly for small molecules on silicon and metals, r²SCAN+rVV10's energy from the gas was off by 0.38 eV on average (70% of their mean size), and too low in 16. Against seven measured activation energies of eliminations from silanes, halodisilanes and germanes in the gas, r²SCAN+rVV10 with zero-point terms was off by 0.18 eV on average (8%), and missed our mark on the changes between like reactions (0.28 eV off, or about 100% of their mean size). On those molecules ωB97M-V (7%) and CCSD(T) (5%) met our marks. The highest step of one atom's removal didn't predict the measured activation energies of eight whole etches of Si and SiO₂, and missed our mark. Three of those, all by halogens or their atoms, had a stage for which no path to a stable product was found, and the other five were off by 0.8 eV on average (about 80%). These checks, and any counts of repeated searches, are from calculations in our DFT code, another code. The quickest 26 of 28 steps that were searched afresh in both codes had the same sort of outcome, though in one a search found only a part of the path. Their r²SCAN+rVV10 barriers and other energies differed by a mean 0.018 eV (under 2%), and by at most 0.05 eV but for two reaction energies (0.13 and 0.28 eV), whose searches probably found different products. The other 2 weren't compared. RPBE has no dispersion term, so can put a state that dispersion binds, as it does a large adsorbed molecule, far too high. The methods' agreement is therefore also counted without it. A value “on a cluster” is a hybrid's on the slab, corrected to the named method on a cluster that is cut from it, and so isn't independent of that hybrid's."], "members": [{"member": "amorphous SiO₂ with 4.1 OH per nm²; site 1; (*O)SiF₃; bond to *O (a back bond)", "note": "Its own record lists a doubt.", "r²SCAN+rVV10": 1.5, "CCSD(T) on a cluster": 1.85, "HSE06-D3(BJ)": 1.57, "rev-vdW-DF2": 1.42, "RPBE": 1.61, "ωB97M-V on a cluster": 1.7}, {"member": "α-cristobalite SiO₂(101) with 4.9 single silanols per nm²; site 1; (*O)SiF₃; bond to *O (a back bond)", "r²SCAN+rVV10": 1.82, "CCSD(T) on a cluster": 2.22, "HSE06-D3(BJ)": 1.9, "rev-vdW-DF2": 1.77, "RPBE": 2.07, "ωB97M-V on a cluster": 2.06}, {"member": "β-Si₃N₄(0001) with 6.0 NH₂ and 6.0 NH per nm²; site 1; (*N)SiF₃; bond to *N (a back bond)", "note": "Its own record lists a doubt. It counts from a form of the surface 0.13 eV below the prepared one.", "r²SCAN+rVV10": 1.21, "CCSD(T) on a cluster": 1.42, "HSE06-D3(BJ)": 1.23, "rev-vdW-DF2": 1.12, "RPBE": 1.46, "ωB97M-V on a cluster": 1.4}], "agreement": {"margin": 0.03, "all methods but CCSD(T) on a cluster and RPBE and ωB97M-V on a cluster": {"on_each_member's_sign": {"agree": 3, "disagree": 0}, "on_each_pair's_order": {"agree": 3, "disagree": 0}}, "all methods": {"on_each_member's_sign": {"agree": 3, "disagree": 0}, "on_each_pair's_order": {"agree": 3, "disagree": 0}}, "HSE06-D3(BJ) against r²SCAN+rVV10": {"on_each_member's_sign": {"agree": 3, "disagree": 0}, "on_each_pair's_order": {"agree": 3, "disagree": 0}, "mean_difference": 0.0567, "mean_absolute_difference_as_percent_of_the_mean_size": 3.8, "mean_absolute_difference_in_changes_between_members_as_percent_of_their_mean_size": 9.8}, "rev-vdW-DF2 against r²SCAN+rVV10": {"on_each_member's_sign": {"agree": 3, "disagree": 0}, "on_each_pair's_order": {"agree": 3, "disagree": 0}, "mean_difference": -0.0733, "mean_absolute_difference_as_percent_of_the_mean_size": 4.9, "mean_absolute_difference_in_changes_between_members_as_percent_of_their_mean_size": 6.6}, "CCSD(T) on a cluster against r²SCAN+rVV10": {"on_each_member's_sign": {"agree": 3, "disagree": 0}, "on_each_pair's_order": {"agree": 3, "disagree": 0}, "mean_difference": 0.32, "mean_absolute_difference_as_percent_of_the_mean_size": 21.2, "mean_absolute_difference_in_changes_between_members_as_percent_of_their_mean_size": 31.1}, "RPBE against r²SCAN+rVV10": {"on_each_member's_sign": {"agree": 3, "disagree": 0}, "on_each_pair's_order": {"agree": 3, "disagree": 0}, "mean_difference": 0.203, "mean_absolute_difference_as_percent_of_the_mean_size": 13.5, "mean_absolute_difference_in_changes_between_members_as_percent_of_their_mean_size": 23.0}, "ωB97M-V on a cluster against r²SCAN+rVV10": {"on_each_member's_sign": {"agree": 3, "disagree": 0}, "on_each_pair's_order": {"agree": 3, "disagree": 0}, "mean_difference": 0.21, "mean_absolute_difference_as_percent_of_the_mean_size": 13.9, "mean_absolute_difference_in_changes_between_members_as_percent_of_their_mean_size": 8.2}}}, {"quantity": "the largest rise on the whole way from the reactants to the products, any desorption included, in eV", "methods_and_checks": ["Plane-wave PAW DFT on slabs in VASP 6.6.1, with no zero-point terms. A learned potential proposed the structures, r²SCAN+rVV10 converged them, and any other method is a single point on those. Where 17 saddles from the same search were set against experiments, mostly for small molecules on silicon and metals, r²SCAN+rVV10's energy from the gas was off by 0.38 eV on average (70% of their mean size), and too low in 16. Against seven measured activation energies of eliminations from silanes, halodisilanes and germanes in the gas, r²SCAN+rVV10 with zero-point terms was off by 0.18 eV on average (8%), and missed our mark on the changes between like reactions (0.28 eV off, or about 100% of their mean size). On those molecules ωB97M-V (7%) and CCSD(T) (5%) met our marks. The highest step of one atom's removal didn't predict the measured activation energies of eight whole etches of Si and SiO₂, and missed our mark. Three of those, all by halogens or their atoms, had a stage for which no path to a stable product was found, and the other five were off by 0.8 eV on average (about 80%). These checks, and any counts of repeated searches, are from calculations in our DFT code, another code. The quickest 26 of 28 steps that were searched afresh in both codes had the same sort of outcome, though in one a search found only a part of the path. Their r²SCAN+rVV10 barriers and other energies differed by a mean 0.018 eV (under 2%), and by at most 0.05 eV but for two reaction energies (0.13 and 0.28 eV), whose searches probably found different products. The other 2 weren't compared. RPBE has no dispersion term, so can put a state that dispersion binds, as it does a large adsorbed molecule, far too high. The methods' agreement is therefore also counted without it. A value “on a cluster” is a hybrid's on the slab, corrected to the named method on a cluster that is cut from it, and so isn't independent of that hybrid's."], "members": [{"member": "amorphous SiO₂ with 4.1 OH per nm²; site 1; (*O)SiF₃; bond to *O (a back bond)", "note": "Its own record lists a doubt.", "r²SCAN+rVV10": 1.5, "CCSD(T) on a cluster": 1.85, "HSE06-D3(BJ)": 1.57, "rev-vdW-DF2": 1.42, "RPBE": 1.61, "ωB97M-V on a cluster": 1.7}, {"member": "α-cristobalite SiO₂(101) with 4.9 single silanols per nm²; site 1; (*O)SiF₃; bond to *O (a back bond)", "r²SCAN+rVV10": 1.82, "CCSD(T) on a cluster": 2.22, "HSE06-D3(BJ)": 1.9, "rev-vdW-DF2": 1.77, "RPBE": 2.07, "ωB97M-V on a cluster": 2.06}, {"member": "β-Si₃N₄(0001) with 6.0 NH₂ and 6.0 NH per nm²; site 1; (*N)SiF₃; bond to *N (a back bond)", "note": "Its own record lists a doubt. It counts from a form of the surface 0.13 eV below the prepared one.", "r²SCAN+rVV10": 1.21, "CCSD(T) on a cluster": 1.42, "HSE06-D3(BJ)": 1.23, "rev-vdW-DF2": 1.12, "RPBE": 1.49, "ωB97M-V on a cluster": 1.4}], "agreement": {"margin": 0.03, "all methods but CCSD(T) on a cluster and RPBE and ωB97M-V on a cluster": {"on_each_member's_sign": {"agree": 3, "disagree": 0}, "on_each_pair's_order": {"agree": 3, "disagree": 0}}, "all methods": {"on_each_member's_sign": {"agree": 3, "disagree": 0}, "on_each_pair's_order": {"agree": 3, "disagree": 0}}, "HSE06-D3(BJ) against r²SCAN+rVV10": {"on_each_member's_sign": {"agree": 3, "disagree": 0}, "on_each_pair's_order": {"agree": 3, "disagree": 0}, "mean_difference": 0.0567, "mean_absolute_difference_as_percent_of_the_mean_size": 3.8, "mean_absolute_difference_in_changes_between_members_as_percent_of_their_mean_size": 9.8}, "rev-vdW-DF2 against r²SCAN+rVV10": {"on_each_member's_sign": {"agree": 3, "disagree": 0}, "on_each_pair's_order": {"agree": 3, "disagree": 0}, "mean_difference": -0.0733, "mean_absolute_difference_as_percent_of_the_mean_size": 4.9, "mean_absolute_difference_in_changes_between_members_as_percent_of_their_mean_size": 6.6}, "CCSD(T) on a cluster against r²SCAN+rVV10": {"on_each_member's_sign": {"agree": 3, "disagree": 0}, "on_each_pair's_order": {"agree": 3, "disagree": 0}, "mean_difference": 0.32, "mean_absolute_difference_as_percent_of_the_mean_size": 21.2, "mean_absolute_difference_in_changes_between_members_as_percent_of_their_mean_size": 31.1}, "RPBE against r²SCAN+rVV10": {"on_each_member's_sign": {"agree": 3, "disagree": 0}, "on_each_pair's_order": {"agree": 3, "disagree": 0}, "mean_difference": 0.213, "mean_absolute_difference_as_percent_of_the_mean_size": 14.1, "mean_absolute_difference_in_changes_between_members_as_percent_of_their_mean_size": 27.9}, "ωB97M-V on a cluster against r²SCAN+rVV10": {"on_each_member's_sign": {"agree": 3, "disagree": 0}, "on_each_pair's_order": {"agree": 3, "disagree": 0}, "mean_difference": 0.21, "mean_absolute_difference_as_percent_of_the_mean_size": 13.9, "mean_absolute_difference_in_changes_between_members_as_percent_of_their_mean_size": 8.2}}}, {"quantity": "the saddle's energy from the gas, in eV", "methods_and_checks": ["Plane-wave PAW DFT on slabs in VASP 6.6.1, with no zero-point terms. A learned potential proposed the structures, r²SCAN+rVV10 converged them, and any other method is a single point on those. Where 17 saddles from the same search were set against experiments, mostly for small molecules on silicon and metals, r²SCAN+rVV10's energy from the gas was off by 0.38 eV on average (70% of their mean size), and too low in 16. Against seven measured activation energies of eliminations from silanes, halodisilanes and germanes in the gas, r²SCAN+rVV10 with zero-point terms was off by 0.18 eV on average (8%), and missed our mark on the changes between like reactions (0.28 eV off, or about 100% of their mean size). On those molecules ωB97M-V (7%) and CCSD(T) (5%) met our marks. The highest step of one atom's removal didn't predict the measured activation energies of eight whole etches of Si and SiO₂, and missed our mark. Three of those, all by halogens or their atoms, had a stage for which no path to a stable product was found, and the other five were off by 0.8 eV on average (about 80%). These checks, and any counts of repeated searches, are from calculations in our DFT code, another code. The quickest 26 of 28 steps that were searched afresh in both codes had the same sort of outcome, though in one a search found only a part of the path. Their r²SCAN+rVV10 barriers and other energies differed by a mean 0.018 eV (under 2%), and by at most 0.05 eV but for two reaction energies (0.13 and 0.28 eV), whose searches probably found different products. The other 2 weren't compared. RPBE has no dispersion term, so can put a state that dispersion binds, as it does a large adsorbed molecule, far too high. The methods' agreement is therefore also counted without it. A value “on a cluster” is a hybrid's on the slab, corrected to the named method on a cluster that is cut from it, and so isn't independent of that hybrid's."], "members": [{"member": "amorphous SiO₂ with 4.1 OH per nm²; site 1; (*O)SiF₃; bond to *O (a back bond)", "note": "Its own record lists a doubt.", "r²SCAN+rVV10": 1.08, "CCSD(T) on a cluster": 1.44, "HSE06-D3(BJ)": 1.12, "rev-vdW-DF2": 1.0, "RPBE": 1.49, "ωB97M-V on a cluster": 1.27}, {"member": "α-cristobalite SiO₂(101) with 4.9 single silanols per nm²; site 1; (*O)SiF₃; bond to *O (a back bond)", "r²SCAN+rVV10": 1.34, "CCSD(T) on a cluster": 1.74, "HSE06-D3(BJ)": 1.41, "rev-vdW-DF2": 1.29, "RPBE": 1.9, "ωB97M-V on a cluster": 1.57}, {"member": "β-Si₃N₄(0001) with 6.0 NH₂ and 6.0 NH per nm²; site 1; (*N)SiF₃; bond to *N (a back bond)", "note": "Its own record lists a doubt. It counts from a form of the surface 0.13 eV below the prepared one.", "r²SCAN+rVV10": 0.83, "CCSD(T) on a cluster": 1.07, "HSE06-D3(BJ)": 0.84, "rev-vdW-DF2": 0.79, "RPBE": 1.49, "ωB97M-V on a cluster": 1.05}], "agreement": {"margin": 0.03, "all methods but CCSD(T) on a cluster and RPBE and ωB97M-V on a cluster": {"on_each_member's_sign": {"agree": 3, "disagree": 0}, "on_each_pair's_order": {"agree": 3, "disagree": 0}}, "all methods": {"on_each_member's_sign": {"agree": 3, "disagree": 0}, "on_each_pair's_order": {"agree": 2, "disagree": 0, "too_close_to_tell": 1}}, "HSE06-D3(BJ) against r²SCAN+rVV10": {"on_each_member's_sign": {"agree": 3, "disagree": 0}, "on_each_pair's_order": {"agree": 3, "disagree": 0}, "mean_difference": 0.04, "mean_absolute_difference_as_percent_of_the_mean_size": 3.7, "mean_absolute_difference_in_changes_between_members_as_percent_of_their_mean_size": 11.8}, "rev-vdW-DF2 against r²SCAN+rVV10": {"on_each_member's_sign": {"agree": 3, "disagree": 0}, "on_each_pair's_order": {"agree": 3, "disagree": 0}, "mean_difference": -0.0567, "mean_absolute_difference_as_percent_of_the_mean_size": 5.2, "mean_absolute_difference_in_changes_between_members_as_percent_of_their_mean_size": 7.8}, "CCSD(T) on a cluster against r²SCAN+rVV10": {"on_each_member's_sign": {"agree": 3, "disagree": 0}, "on_each_pair's_order": {"agree": 3, "disagree": 0}, "mean_difference": 0.333, "mean_absolute_difference_as_percent_of_the_mean_size": 30.8, "mean_absolute_difference_in_changes_between_members_as_percent_of_their_mean_size": 31.4}, "RPBE against r²SCAN+rVV10": {"on_each_member's_sign": {"agree": 3, "disagree": 0}, "on_each_pair's_order": {"agree": 2, "disagree": 0, "too_close_to_tell": 1}, "mean_difference": 0.543, "mean_absolute_difference_as_percent_of_the_mean_size": 50.2, "mean_absolute_difference_in_changes_between_members_as_percent_of_their_mean_size": 49.0}, "ωB97M-V on a cluster against r²SCAN+rVV10": {"on_each_member's_sign": {"agree": 3, "disagree": 0}, "on_each_pair's_order": {"agree": 3, "disagree": 0}, "mean_difference": 0.213, "mean_absolute_difference_as_percent_of_the_mean_size": 19.7, "mean_absolute_difference_in_changes_between_members_as_percent_of_their_mean_size": 7.8}}}, {"quantity": "the adsorption energy, in eV", "methods_and_checks": ["Plane-wave PAW DFT on slabs in VASP 6.6.1, with no zero-point terms. A learned potential proposed the structures, r²SCAN+rVV10 converged them, and any other method is a single point on those. Where 17 saddles from the same search were set against experiments, mostly for small molecules on silicon and metals, r²SCAN+rVV10's energy from the gas was off by 0.38 eV on average (70% of their mean size), and too low in 16. Against seven measured activation energies of eliminations from silanes, halodisilanes and germanes in the gas, r²SCAN+rVV10 with zero-point terms was off by 0.18 eV on average (8%), and missed our mark on the changes between like reactions (0.28 eV off, or about 100% of their mean size). On those molecules ωB97M-V (7%) and CCSD(T) (5%) met our marks. The highest step of one atom's removal didn't predict the measured activation energies of eight whole etches of Si and SiO₂, and missed our mark. Three of those, all by halogens or their atoms, had a stage for which no path to a stable product was found, and the other five were off by 0.8 eV on average (about 80%). These checks, and any counts of repeated searches, are from calculations in our DFT code, another code. The quickest 26 of 28 steps that were searched afresh in both codes had the same sort of outcome, though in one a search found only a part of the path. Their r²SCAN+rVV10 barriers and other energies differed by a mean 0.018 eV (under 2%), and by at most 0.05 eV but for two reaction energies (0.13 and 0.28 eV), whose searches probably found different products. The other 2 weren't compared. RPBE has no dispersion term, so can put a state that dispersion binds, as it does a large adsorbed molecule, far too high. The methods' agreement is therefore also counted without it. A value “on a cluster” is a hybrid's on the slab, corrected to the named method on a cluster that is cut from it, and so isn't independent of that hybrid's."], "members": [{"member": "amorphous SiO₂ with 4.1 OH per nm²; site 1; (*O)SiF₃; bond to *O (a back bond)", "note": "Its own record lists a doubt.", "r²SCAN+rVV10": -0.42, "CCSD(T) on a cluster": -0.42, "HSE06-D3(BJ)": -0.45, "rev-vdW-DF2": -0.42, "RPBE": -0.11, "ωB97M-V on a cluster": -0.43}, {"member": "α-cristobalite SiO₂(101) with 4.9 single silanols per nm²; site 1; (*O)SiF₃; bond to *O (a back bond)", "r²SCAN+rVV10": -0.48, "CCSD(T) on a cluster": -0.48, "HSE06-D3(BJ)": -0.5, "rev-vdW-DF2": -0.48, "RPBE": -0.17, "ωB97M-V on a cluster": -0.49}, {"member": "β-Si₃N₄(0001) with 6.0 NH₂ and 6.0 NH per nm²; site 1; (*N)SiF₃; bond to *N (a back bond)", "note": "Its own record lists a doubt. It counts from a form of the surface 0.13 eV below the prepared one.", "r²SCAN+rVV10": -0.37, "CCSD(T) on a cluster": -0.35, "HSE06-D3(BJ)": -0.4, "rev-vdW-DF2": -0.33, "RPBE": 0.03, "ωB97M-V on a cluster": -0.35}], "agreement": {"margin": 0.03, "all methods but CCSD(T) on a cluster and RPBE and ωB97M-V on a cluster": {"on_each_member's_sign": {"agree": 3, "disagree": 0}, "on_each_pair's_order": {"agree": 3, "disagree": 0}}, "all methods": {"on_each_member's_sign": {"agree": 2, "disagree": 0, "too_close_to_tell": 1}, "on_each_pair's_order": {"agree": 3, "disagree": 0}}, "HSE06-D3(BJ) against r²SCAN+rVV10": {"on_each_member's_sign": {"agree": 3, "disagree": 0}, "on_each_pair's_order": {"agree": 3, "disagree": 0}, "mean_difference": -0.0267, "mean_absolute_difference_as_percent_of_the_mean_size": 6.3, "mean_absolute_difference_in_changes_between_members_as_percent_of_their_mean_size": 9.1}, "rev-vdW-DF2 against r²SCAN+rVV10": {"on_each_member's_sign": {"agree": 3, "disagree": 0}, "on_each_pair's_order": {"agree": 3, "disagree": 0}, "mean_difference": 0.0133, "mean_absolute_difference_as_percent_of_the_mean_size": 3.1, "mean_absolute_difference_in_changes_between_members_as_percent_of_their_mean_size": 36.4}, "CCSD(T) on a cluster against r²SCAN+rVV10": {"on_each_member's_sign": {"agree": 3, "disagree": 0}, "on_each_pair's_order": {"agree": 3, "disagree": 0}, "mean_difference": 0.00667, "mean_absolute_difference_as_percent_of_the_mean_size": 1.6, "mean_absolute_difference_in_changes_between_members_as_percent_of_their_mean_size": 18.2}, "RPBE against r²SCAN+rVV10": {"on_each_member's_sign": {"agree": 2, "disagree": 0, "too_close_to_tell": 1}, "on_each_pair's_order": {"agree": 3, "disagree": 0}, "mean_difference": 0.34, "mean_absolute_difference_as_percent_of_the_mean_size": 80.3, "mean_absolute_difference_in_changes_between_members_as_percent_of_their_mean_size": 81.8}, "ωB97M-V on a cluster against r²SCAN+rVV10": {"on_each_member's_sign": {"agree": 3, "disagree": 0}, "on_each_pair's_order": {"agree": 3, "disagree": 0}, "mean_difference": 0.0, "mean_absolute_difference_as_percent_of_the_mean_size": 3.1, "mean_absolute_difference_in_changes_between_members_as_percent_of_their_mean_size": 27.3}}}, {"quantity": "the reaction energy, in eV", "methods_and_checks": ["Plane-wave PAW DFT on slabs in VASP 6.6.1, with no zero-point terms. A learned potential proposed the structures, r²SCAN+rVV10 converged them, and any other method is a single point on those. Where 17 saddles from the same search were set against experiments, mostly for small molecules on silicon and metals, r²SCAN+rVV10's energy from the gas was off by 0.38 eV on average (70% of their mean size), and too low in 16. Against seven measured activation energies of eliminations from silanes, halodisilanes and germanes in the gas, r²SCAN+rVV10 with zero-point terms was off by 0.18 eV on average (8%), and missed our mark on the changes between like reactions (0.28 eV off, or about 100% of their mean size). On those molecules ωB97M-V (7%) and CCSD(T) (5%) met our marks. The highest step of one atom's removal didn't predict the measured activation energies of eight whole etches of Si and SiO₂, and missed our mark. Three of those, all by halogens or their atoms, had a stage for which no path to a stable product was found, and the other five were off by 0.8 eV on average (about 80%). These checks, and any counts of repeated searches, are from calculations in our DFT code, another code. The quickest 26 of 28 steps that were searched afresh in both codes had the same sort of outcome, though in one a search found only a part of the path. Their r²SCAN+rVV10 barriers and other energies differed by a mean 0.018 eV (under 2%), and by at most 0.05 eV but for two reaction energies (0.13 and 0.28 eV), whose searches probably found different products. The other 2 weren't compared. RPBE has no dispersion term, so can put a state that dispersion binds, as it does a large adsorbed molecule, far too high. The methods' agreement is therefore also counted without it. A value “on a cluster” is a hybrid's on the slab, corrected to the named method on a cluster that is cut from it, and so isn't independent of that hybrid's."], "members": [{"member": "amorphous SiO₂ with 4.1 OH per nm²; site 1; (*O)SiF₃; bond to *O (a back bond)", "note": "Its own record lists a doubt. It's to the lowest product found. The path's own is +0.94 eV in r²SCAN+rVV10.", "r²SCAN+rVV10": 0.73, "HSE06-D3(BJ)": 0.68, "rev-vdW-DF2": 0.59, "RPBE": 0.32}, {"member": "α-cristobalite SiO₂(101) with 4.9 single silanols per nm²; site 1; (*O)SiF₃; bond to *O (a back bond)", "note": "It's to the lowest product found. The path's own is +0.82 eV in r²SCAN+rVV10.", "r²SCAN+rVV10": 0.74, "HSE06-D3(BJ)": 0.72, "rev-vdW-DF2": 0.63, "RPBE": 0.28}, {"member": "β-Si₃N₄(0001) with 6.0 NH₂ and 6.0 NH per nm²; site 1; (*N)SiF₃; bond to *N (a back bond)", "note": "Its own record lists a doubt. It counts from a form of the surface 0.13 eV below the prepared one.", "r²SCAN+rVV10": 0.39, "CCSD(T) on a cluster": 0.38, "HSE06-D3(BJ)": 0.37, "rev-vdW-DF2": 0.33, "RPBE": -0.24, "ωB97M-V on a cluster": 0.43}], "agreement": {"margin": 0.03, "all methods but RPBE and CCSD(T) on a cluster and ωB97M-V on a cluster": {"on_each_member's_sign": {"agree": 3, "disagree": 0}, "on_each_pair's_order": {"agree": 2, "disagree": 0, "too_close_to_tell": 1}}, "all methods": {"on_each_member's_sign": {"agree": 2, "disagree": 1}, "on_each_pair's_order": {"agree": 2, "disagree": 1}}, "HSE06-D3(BJ) against r²SCAN+rVV10": {"on_each_member's_sign": {"agree": 3, "disagree": 0}, "on_each_pair's_order": {"agree": 2, "disagree": 0, "too_close_to_tell": 1}, "mean_difference": -0.03, "mean_absolute_difference_as_percent_of_the_mean_size": 4.8, "mean_absolute_difference_in_changes_between_members_as_percent_of_their_mean_size": 8.6}, "rev-vdW-DF2 against r²SCAN+rVV10": {"on_each_member's_sign": {"agree": 3, "disagree": 0}, "on_each_pair's_order": {"agree": 2, "disagree": 0, "too_close_to_tell": 1}, "mean_difference": -0.103, "mean_absolute_difference_as_percent_of_the_mean_size": 16.7, "mean_absolute_difference_in_changes_between_members_as_percent_of_their_mean_size": 22.9}, "RPBE against r²SCAN+rVV10": {"on_each_member's_sign": {"agree": 2, "disagree": 1}, "on_each_pair's_order": {"agree": 2, "disagree": 0, "too_close_to_tell": 1}, "mean_difference": -0.5, "mean_absolute_difference_as_percent_of_the_mean_size": 80.6, "mean_absolute_difference_in_changes_between_members_as_percent_of_their_mean_size": 62.9}}}]}